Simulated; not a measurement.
{"formula": "SnS2", "space_group": "R-3m", "property": "point defect", "of": {"defect": "Nb on Sn's site", "site": ["Sn", "6c", 0, 0, 0.4445]}, "method": {"name": "r²SCAN+rVV10 supercell at one k-point, searched from several starting structures in PBEsol, corrected for its size, and set against HSE06's band edges", "program": "VASP 6.6.1, with our DFT code for the band edges and the permittivity, our DFT code for the search for higher spins, and pydefect 0.10.1 for the correction", "known_error": "Twenty donors' levels were 0.15 eV from measured ones on average, but the seven deeper than 0.1 eV were 0.4 off and the worst 1.4; formation energies were 0.5 eV off for Schottky and Frenkel pairs, nearly all in halides, and a like calculation of neutral oxygen vacancies was 0.8 eV off."}, "notes": ["Charges from +1 to −1 were calculated, in a supercell of 63 atoms whose images lie 9.7 Å apart. There, at one mean-value k-point, away from Γ, VASP relaxed twelve defect structures with PBEsol, and then, with r²SCAN+rVV10, the best at each charge that the defect held. A relaxation stops, often at its first step in the second functional, once it is predicted to gain under 4 meV more in the first or 8 meV in the second, and that gain is counted. One that runs out of steps may have up to 50 meV left. The size correction (after Kumagai and Oba) uses a static permittivity of 5.6 to 16.9 by axis. Of two sites it is on the one that is lowest at a charge of +1, by 0.01 eV in PBEsol. Its other charges were started only there, and on another site its levels may differ.", "Where Nb has a partly filled d or f shell, its levels are less sure, since r²SCAN misplaces such a shell.", "The remaining notes are on the crystal's structure and ground state.", "The gap in r²SCAN+rVV10 is typically 20 to 30% too narrow, by our tests."], "caution": "Some of these results are doubtful; see the notes after them.", "structure": {"cell": {"a": 3.661, "c": 53.699}, "sites": [["Sn", "3a", 0, 0, 0], ["Sn", "6c", 0, 0, 0.4445], ["S", "6c", 0, 0, 0.1385], ["S", "6c", 0, 0, 0.2494], ["S", "6c", 0, 0, 0.3606]], "relaxed_in": "r²SCAN+rVV10", "starting_structure": "a calculated one from the Materials Cloud three-dimensional crystals database, as copied in the data set Massive Atomic Diversity"}, "values": {"host_band_gap_eV": 2.27, "stable_charges": null, "transition_levels": [{"charges": "+1/0", "above_valence_band_eV": null, "below_conduction_band_eV": null}, {"charges": "0/-1", "above_valence_band_eV": 1.91, "below_conduction_band_eV": 0.36}], "formation_energy_with_fermi_level_at_valence_band_top_eV": {"+1": null, "0": 1.01, "-1": 2.92}, "formation_energy_with_fermi_level_in_mid_gap_eV": null, "growth_for_these_energies": {"favours_the_defect": "most", "chemical_potentials_from_elements_at_0_K_eV": {"Nb": -3.15, "Sn": -1.04}, "in_equilibrium_with": ["solid NbS₂ from the Materials Project"]}, "unpaired_electrons": {"+1": 0, "0": 1, "-1": null}}, "ground_state": {"method": "r²SCAN+rVV10", "program": "our DFT code", "energy_above_hull_meV_per_atom": 0, "magnetic_order": "none"}, "notes_on_the_results": {"notes": ["Aligned by the mean electrostatic potential, HSE06's valence-band top lies 0.39 eV below r²SCAN+rVV10's, and its conduction-band bottom 0.19 eV above r²SCAN+rVV10's, whose gap is 1.69 eV with the supercell's settings. These values leave out spin–orbit coupling, which hardly changes the ground state's gap. Unless it is said below, a deep level stays put while those edges move, so its depth changes by that edge's shift.", "At a charge of +1, it has 6 S at 2.33 to 2.73 Å, where Sn had 6 S at 2.57 Å, and lies 0.5 Å off the site. At a charge of 0, with one unpaired electron and 63% of the atoms' spin on one Nb, it has 6 S at 2.39 to 2.71 Å, where Sn had 6 S at 2.57 Å, and lies 0.3 Å off the site. At a charge of −1, with two unpaired electrons and 64% of the atoms' spin on one Nb, it has 6 S at 2.51 to 2.55 Å, where Sn had 6 S at 2.57 Å.", "Where a closed shell's last filled and first empty orbitals lay close in energy and were at least partly localised, our DFT code relaxed it in r²SCAN+rVV10 both without spin and as a triplet. For the charge of −1, where they lay 0.19 eV apart, the triplet was then relaxed in VASP too, and there it lies 0.14 eV lower than the closed shell, and so takes its place. So the spin at −1 is unsure in r²SCAN+rVV10. No state with opposed spins and no net moment was sought.", "The following capture's numbers are only for information, and aren't settled, since the energy of one of its two charges isn't. At a charge of 0 the defect can capture a hole from the valence-band top, which frees 1.23 eV. The atoms then move, by 3.0 amu^½ Å in mass-weighted distance, and give 0.31 eV to phonons, so the emission peaks at 0.92 eV. Of that relaxation, 0.15 eV is the correction for the cell's size, mostly for the ions' polarisation beyond it. The motion and its forces are only those within the cell. By the forces that set off that motion, the phonons' mean energy is 24 meV. That makes the band 0.20 eV wide at half its height in the cold, and 0.31 eV at 300 K. The classical barrier to capture and the Huang–Rhys factor are too sensitive to the small forces that were left on the initial structure to be given. Any error in HSE06's gap passes into these energies. Stiff modes rule the phonons' mean energy, so a Huang–Rhys factor made from it would be a lower bound. This isn't the light of a transition within Nb's own d or f shells, which wasn't calculated. In our tests in GaN, this method's emission peaks were 0.15 to 0.9 eV too low.", "This method gives each carrier all of its band edge's move from r²SCAN to HSE06, or none of it, though a carrier may really take a part. Carriers that several atoms near the defect share are given none, which may leave the calculated state too low at a charge of +1. So the energy at a charge of +1 turns on that, and isn't settled. That leaves the list of stable charges and the level (+1/0) unsettled.", "These numbers aren't settled, and are only for information. The charges that came out stable are +1, 0 and −1. With the Fermi level at the valence-band top, the formation energy came out at −0.22 eV at a charge of +1. Counted from the valence-band top, the runs put the level (+1/0) at 1.23 eV. In mid-gap the formation energy came out at 0.92 eV.", "Each charge's spin was chosen at a k-point that splits degenerate levels, and in PBEsol unless another came close there or a triplet was run as above, so a higher one may be the true one. Only the nearest neighbours are listed, so longer bonds may be left out."]}, "run_times": {"this_property": ["Our DFT code, r²SCAN single point, 2 runs (9 atoms): 4 s (49 k-points) and 8 s (200 k-points) on 4 vCPUs (AMD EPYC).", "Our DFT code, r²SCAN single point with band energies, 3 runs (9 atoms): from 6 s (49 k-points, bands at 28 k-points) to 8 s (49 k-points, bands at 39 k-points) on 4 vCPUs (AMD EPYC), summing to 21 s.", "Our DFT code, HSE06 single point with band energies (9 atoms, 49 k-points, bands at 2 k-points): 26 s on 16 vCPUs (AMD EPYC).", "Our DFT code, r²SCAN DFPT Γ-point phonons, permittivity and Born charges with their ground state (9 atoms, 100 k-points, further k-points of its own for the field's response): 23 s on 16 vCPUs (AMD EPYC).", "pydefect, finite-size charge corrections, 15 runs: 2 to 5 s each on 4 vCPUs, summing to 47 s.", "Our DFT code, r²SCAN+rVV10 relaxation of a supercell's atoms, to compare its spins, 2 runs (63 atoms, 1 k-point): 79 s (5 steps) and 6.2 min (spin-polarised, 9 steps) on 4 vCPUs (Intel Xeon).", "Its runs, timed or not, include those on the perfect crystal, and any on an element, but not those behind its hull of competing phases."]}}